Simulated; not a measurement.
{"subject": "Segregation of Al in place of Si to the (114)[1-10] symmetric tilt boundary of WSi2 (C11b)", "series": ["Guests in place of Si at the (114)[1-10] symmetric tilt boundary of WSi2 (C11b), in which the guest changes", "Al in place of Si at the grain boundaries of WSi2 (C11b), in which the boundary changes"], "method": "Plane-wave PAW r²SCAN, at a cutoff of 330 eV, with no spin–orbit coupling, zero-point energy or entropy. The periodic cell has 144 sites and one guest for every 0.82 nm² of the boundary, 9.1 Å from its images. Its size is fixed, and its second boundary, whose atoms are held, is 12.0 Å away. The learned potential PET-MAD proposed forms at the boundary from 63 starts. r²SCAN relaxed 10 of those forms, mostly the likeliest to be lowest. The perfect crystal, in a cell of 81 sites, was searched likewise. Throughout, the perfect crystal included, the guest replaces one Si atom. It may prefer another sort of site, which isn't compared here. A guest beside a vacancy wasn't tried, and a large one may lie lower there. Relaxations ran to 0.015 eV/Å, looser than the program's default, on 4 k-points with a Gaussian smearing of 0.25 eV. Each energy is a single point on 29 k-points, at a smearing of 0.15 eV, with a search for lower electronic states, extrapolated to no smearing. In those the program solves a few k-points and interpolates to the rest, which isn't its default, and the search's trials take a coarser mesh. The other cells' meshes are about as dense. The other methods are such single points on r²SCAN's lowest structures, scaled to their own volume of WSi2: PBEsol (330 eV, lengths × 0.9988) and RPBE (330 eV, lengths × 1.011). Neighbours are an element's atoms up to 1.25 times as far as its nearest. A segregation energy is a form's energy less that of the guest's lowest form in the perfect crystal, so a negative one means that the boundary binds it. The perfect crystal's lowest form was also relaxed in r²SCAN in a cell of 432 sites. That changes its lowest energy by -0.07 eV in r²SCAN, -0.06 eV in PBEsol and -0.06 eV in RPBE, and the segregation energies count from there. Whether the guest would dissolve or precipitate isn't tested.", "known_errors": "In our tests on 6 cases in conducting compounds, twice the area moved the lowest segregation energy by 0.03 eV on average (3% of the mean size, and at most 0.05 eV), and the change in the work of separation by 0.02 eV on average (2% of the mean size, and at most 0.03 eV). Harder searches on other potentials found a form over 0.05 eV lower, in the bulk or at the boundary, in 1 of 20 random cases, and on the faces in 1 of 20. The wider cells were of NiAl, RuAl and TiN, the searches were in those, ZrN and TaN, and neither had a silicide or an antisite. In MoSi2 and WSi2 a defect's energy can converge slowly with the cell's size. So a weak binding's sign may differ at a lower coverage. ", "lab_check": "Too few measurements could be compared to pass or fail our segregation energies in conducting compounds. Against the only one, a loosely measured free energy in NiAl, r²SCAN bound the guest too strongly, by 438% of the measured size.", "clean_boundary": {"method": "r²SCAN", "crystal": "C11b", "disorientation_deg": 81.48, "energy_J_m2": 2.038, "excess_volume_A": 0.17, "work_of_separation_J_m2": 3.56, "roomiest_hole_radius_A": 2.04, "roomiest_hole_radius_in_the_bulk_A": 1.74, "repeat_in_coincidence_cells": 1, "found_by": "A search of 1,028 trials on interatomic potentials, ranked by the learned PET-MAD, varied the grains' slide, the boundary's number of atoms and its repeat, at the crystal's composition. r²SCAN relaxed the lowest candidates, and this is the lowest of those that ended soundly, or the simplest that ties with it. Another form lies within 3% of its energy."}, "in_the_perfect_crystal": [{"form": "in place of Si", "r²SCAN": {"site_without_the_guest": {"neighbours": "9 Si at a mean 2.88 Å and 5 W at a mean 2.61 Å", "Voronoi_volume_A3": 13.4}, "guest_to_neighbours_A": {"Si": [2.57, 2.61, 2.61, 2.61, 2.61, 3.19, 3.19, 3.19, 3.19], "W": [2.63, 2.66, 2.66, 2.66, 2.66]}, "guest_Voronoi_volume_A3": 13.6, "largest_move_of_the_host_A": 0.04, "guest_Bader_charge_e": 2.08}}], "at_the_boundary": [{"form": "in place of Si, 3.1 Å from the plane", "such_places_per_nm2": 3.68, "r²SCAN": {"site_without_the_guest": {"neighbours": "6 Si at a mean 2.69 Å and 5 W at a mean 2.62 Å", "Voronoi_volume_A3": 13.4}, "guest_to_neighbours_A": {"Si": [2.54, 2.6, 2.61, 2.63, 2.63, 3.02], "W": [2.64, 2.64, 2.68, 2.71, 2.74]}, "guest_Voronoi_volume_A3": 13.7, "largest_move_of_the_host_A": 0.14, "guest_Bader_charge_e": 2.07, "segregation_energy_eV": 0.05}}, {"form": "in place of Si, 2.6 Å from the plane", "such_places_per_nm2": 3.68, "r²SCAN": {"site_without_the_guest": {"neighbours": "6 Si at a mean 2.69 Å and 5 W at a mean 2.61 Å", "Voronoi_volume_A3": 13.3}, "guest_to_neighbours_A": {"Si": [2.55, 2.59, 2.59, 2.6, 2.61, 3.13, 3.16], "W": [2.62, 2.66, 2.67, 2.69, 2.71]}, "guest_Voronoi_volume_A3": 13.6, "largest_move_of_the_host_A": 0.15, "guest_Bader_charge_e": 2.06, "segregation_energy_eV": 0.05}}, {"form": "in place of Si, 3.0 Å from the plane", "such_places_per_nm2": 3.68, "r²SCAN": {"site_without_the_guest": {"neighbours": "5 Si at a mean 2.61 Å and 5 W at a mean 2.60 Å", "Voronoi_volume_A3": 13.3}, "guest_to_neighbours_A": {"Si": [2.51, 2.56, 2.57, 2.68, 2.68, 3.12], "W": [2.61, 2.63, 2.65, 2.68, 2.69]}, "guest_Voronoi_volume_A3": 13.5, "largest_move_of_the_host_A": 0.06, "guest_Bader_charge_e": 2.1, "segregation_energy_eV": 0.15}}, {"form": "in place of Si, 1.7 Å from the plane", "such_places_per_nm2": 3.68, "r²SCAN": {"site_without_the_guest": {"neighbours": "6 Si at a mean 2.62 Å and 4 W at a mean 2.60 Å", "Voronoi_volume_A3": 13.4}, "guest_to_neighbours_A": {"Si": [2.4, 2.55, 2.55, 2.62, 2.71, 2.75], "W": [2.58, 2.61, 2.64, 2.87]}, "guest_Voronoi_volume_A3": 13.7, "largest_move_of_the_host_A": 0.14, "guest_Bader_charge_e": 2.01, "segregation_energy_eV": 0.16}}, {"form": "in place of Si, 0.2 Å from the plane", "such_places_per_nm2": 3.68, "r²SCAN": {"site_without_the_guest": {"neighbours": "5 Si at a mean 2.51 Å and 4 W at a mean 2.65 Å", "Voronoi_volume_A3": 13.5}, "guest_to_neighbours_A": {"Si": [2.35, 2.37, 2.52, 2.55, 2.72], "W": [2.53, 2.64, 2.69, 2.97]}, "guest_Voronoi_volume_A3": 13.9, "largest_move_of_the_host_A": 0.12, "guest_Bader_charge_e": 2.03, "segregation_energy_eV": 0.16}}, {"form": "in place of Si, 1.1 Å from the plane (the roomiest site)", "such_places_per_nm2": 3.68, "r²SCAN": {"site_without_the_guest": {"neighbours": "3 Si at a mean 2.56 Å and 5 W at a mean 2.61 Å", "Voronoi_volume_A3": 14.6}, "guest_to_neighbours_A": {"Si": [2.37, 2.65, 2.73, 2.88], "W": [2.61, 2.66, 2.68, 2.79, 2.82]}, "guest_Voronoi_volume_A3": 15.4, "largest_move_of_the_host_A": 0.19, "guest_Bader_charge_e": 1.79, "segregation_energy_eV": 0.2}}, {"form": "in place of Si, 1.6 Å from the plane (the tightest site)", "such_places_per_nm2": 3.68, "r²SCAN": {"site_without_the_guest": {"neighbours": "4 Si at a mean 2.48 Å and 5 W at a mean 2.61 Å", "Voronoi_volume_A3": 13.1}, "guest_to_neighbours_A": {"Si": [2.36, 2.41, 2.54, 2.63, 2.86], "W": [2.58, 2.63, 2.64, 2.71, 2.73]}, "guest_Voronoi_volume_A3": 13.4, "largest_move_of_the_host_A": 0.06, "guest_Bader_charge_e": 2.1, "segregation_energy_eV": 0.2}}], "lowest_form": {"segregation_energy_eV": {"r²SCAN": 0.05, "PBEsol": 0.06, "RPBE": 0.07}, "agreement": "In PBEsol and RPBE the guest prefers the bulk. In r²SCAN the value is within 0.05 eV of zero. They span 0.02 eV, or 29% of the largest."}, "cohesion": {"method": "The cell is parted at the weakest cut that was found for the clean boundary (others may be as weak) by 13 Å of vacuum, with a dipole correction, and relaxed. The change in the work of separation is the guest's energy on the faces less that in its lowest form at the boundary (Rice and Wang's measure), so a positive one strengthens it and a negative one embrittles it. This is ideal brittle parting, with no plasticity, and it matters only as far as the guest gathers there. r²SCAN relaxed 4 of the potential's forms on the faces.", "lab_check": "Too few measurements could be compared to pass or fail our changes to cohesion in conducting compounds. r²SCAN had the right sign for 0 of 2 guests that mechanical tests find to strengthen NiAl's boundaries, or for 2 of 2 with the guest left where the cut finds it. No other compound was checked.", "with_the_guest_in_its_lowest_form_on_or_just_under_either_face": {"form": "in place of Si, 1.4 Å beneath the outermost plane of a face that ends in Si, though open to the vacuum", "r²SCAN": {"site_without_the_guest": {"neighbours": "2 Si at a mean 2.50 Å and 4 W at a mean 2.60 Å"}, "guest_to_neighbours_A": {"Si": [2.57, 2.67, 3.09, 3.09], "W": [2.59, 2.67, 2.72, 2.73]}, "largest_move_of_the_host_A": 0.29, "guest_Bader_charge_e": 1.49, "change_in_work_function_eV": -0.03, "segregation_energy_eV": 0.2}, "change_in_work_of_separation_eV_per_guest": {"r²SCAN": 0.15, "PBEsol": 0.04, "RPBE": 0.15}, "at_this_coverage": {"r²SCAN": {"J_m2": 0.03, "percent_of_the_clean_work": 0.8}}, "agreement": "In r²SCAN and RPBE it raises the work of separation of the boundary. In PBEsol the value is within 0.05 eV of zero. They span 0.11 eV, or 73% of the largest."}, "with_the_guest_left_where_that_cut_finds_it": "That cut misses the guest, which stays 3.4 Å under a face."}, "structure": {"about": "The lowest form at the boundary, relaxed in r²SCAN, in Å, from the guest outwards. The boundary is normal to z.", "cell": [[6.813, -5.988, 0.0], [6.813, 5.988, 0.0], [0.0, 0.0, 24.01]], "atoms": "Al 0.00 0.00 0.00; Si -0.11 -1.59 -1.97; Si 0.08 2.56 -0.47; Si -2.26 0.81 1.04; Si 2.28 0.81 1.03; Si 0.02 -0.87 2.48; W 2.28 -0.88 -0.99; W 0.01 1.71 2.01; W 0.03 -2.63 0.50; W -2.36 -0.90 -0.98; W 0.31 0.88 -2.58; Si -2.15 1.63 -1.35; Si 2.36 1.64 -1.35; Si -2.23 -1.73 1.47; Si 2.28 -1.73 1.46; W -2.24 3.40 0.50; Si -2.20 -3.44 -0.48; W 2.30 3.40 0.50; W -2.26 -0.04 3.47; W 2.29 -0.04 3.46; Si 2.35 -3.43 -0.49; Si 1.75 -2.69 -2.86; Si -0.48 3.29 -2.84; Si -1.90 1.43 -3.72; Si 0.03 4.25 1.48; Si -2.26 2.54 2.97; W -1.53 -1.00 -4.14; Si 2.29 2.54 2.97; Si -4.54 -0.02 0.00; Si 0.01 0.81 4.47; Si 0.09 -4.34 -1.36; Si 0.01 -3.45 2.97; Si 4.56 -0.03 0.01; Si -2.74 -2.70 -2.83; Si 2.64 1.46 -3.72; W -4.28 0.88 -2.51; Si 0.68 -0.23 -5.00; Si 4.44 -1.63 -2.00; W 2.99 -0.98 -4.12; W -0.03 5.11 -0.96; W -4.53 1.68 1.99; Si 0.01 3.38 3.99; Si -4.53 -0.88 2.49; W 4.55 1.68 1.99; W 0.01 -1.74 4.96; Si 4.56 -0.88 2.49; Si -2.26 -2.61 3.98; Si 0.01 -5.17 1.03; Si 2.28 -2.61 3.98; Si 0.67 2.42 -4.68; Si -4.65 -1.63 -2.00; W 4.78 0.87 -2.50; Si 0.35 -4.57 -3.72; Si -1.61 -3.56 -4.67; Si -2.25 1.65 5.44; Si 2.29 1.65 5.44; W 0.65 -2.75 -5.59; Si -3.84 -0.23 -4.97; Si -1.58 0.66 -6.10; Si 2.26 -0.88 5.90; Si -2.28 -0.88 5.91; Si -4.53 0.81 4.47; Si 4.55 0.81 4.47; W 0.75 4.99 -4.13; Si -3.87 2.43 -4.67; W -1.62 3.24 -5.59; Si 2.96 0.67 -6.10; W 0.01 5.95 3.46; W 0.04 2.53 6.43; W -4.54 -1.74 4.96; W 4.55 -1.74 4.96; Si 0.02 -4.34 5.44; Si -1.60 -1.87 -6.56; Si -0.02 0.00 7.05; W 2.92 3.24 -5.60; Si 5.23 -0.23 -4.96; W 0.68 1.52 -7.06; Si 2.94 -1.87 -6.56; W -2.23 -3.46 6.43; Si 0.68 -1.03 -7.54; W 2.31 -3.46 6.43; Si 0.67 4.12 -6.56; Si 0.02 -2.64 7.34; Si -0.01 5.11 5.90; Si 0.69 -5.33 -6.10; W -3.86 1.52 -7.05; W 2.19 0.78 7.87; W -2.35 0.78 7.87; Si -2.25 3.34 7.34; Si 4.52 0.00 7.05; Si 2.29 3.34 7.34; Si -4.57 0.00 7.05; W -1.59 -4.47 -7.05; Si -1.59 2.39 -8.02; Si -3.87 -1.03 -7.54; Si -1.92 -1.63 8.28; W -1.59 -0.19 -8.55; Si 0.68 -3.60 -8.02; Si 2.62 -1.63 8.28; Si 2.95 2.38 -8.02; W 2.95 -0.19 -8.55; Si 5.22 -1.03 -7.54; Si 0.35 4.36 8.28; W -0.08 -5.20 7.87; Si -1.07 2.45 9.14; Si 0.68 0.65 -9.52; Si -1.59 -2.76 -9.04; W 0.49 -1.12 9.52; Si 0.68 3.23 -9.04; Si 1.20 -3.53 9.14; Si 2.95 -2.76 -9.04; Si 3.47 2.45 9.14; Si 0.81 1.39 10.02; W 0.69 -1.91 -10.02; Si -3.86 0.65 -9.52; W -4.05 -1.12 9.52; W -6.13 -0.19 -8.55; Si -1.60 1.51 -10.53; Si -3.73 1.39 10.02; W 5.03 -1.12 9.52; Si 5.22 0.65 -9.52; W -3.86 -1.91 -10.02; Si -1.65 -1.89 10.64; W -1.59 4.08 -10.02; Si 2.95 1.51 -10.53; Si -1.46 -4.60 10.02; Si -1.59 -1.05 -10.98; W -1.53 0.64 11.04; Si 2.89 -1.89 10.64; Si 2.96 -1.05 -10.98; Si 0.62 4.10 10.64; Si 0.68 -4.48 -10.53; W 3.01 0.64 11.04; W 0.67 2.36 -11.51; Si 0.64 -2.79 11.53; Si 0.69 -0.21 -12.00; Si 0.69 4.94 -10.98; Si -1.63 3.20 11.53; W -1.60 -3.63 -11.51; Si 2.91 3.20 11.53; W -3.87 2.36 -11.51; Si -3.85 -0.21 -12.00; W -6.07 0.64 11.04; Si 5.23 -0.21 -12.00"}, "run_times": ["relaxations with the learned potential PET-MAD, which propose the guest's sites, 3 runs (81 to 144 atoms): 35 to 300 s each on 16 vCPUs (AMD EPYC, Intel Xeon).", "r²SCAN relaxation, 21 runs (81 to 144 atoms): 40 to 426 s each on 8 vCPUs (AMD EPYC, Intel Xeon).", "r²SCAN single point, with a search for lower electronic states, in the DFT code, 4 runs (81 atoms): 146 to 256 s each on 8 vCPUs (AMD EPYC).", "PBEsol stresses of the perfect crystal, for its lattice, in the DFT code (3 atoms): 22 s on 16 vCPUs (AMD EPYC).", "PBEsol single point, with a search for lower electronic states, in the DFT code, 4 runs (81 atoms): 87 to 115 s each on 8 vCPUs (AMD EPYC).", "RPBE stresses of the perfect crystal, for its lattice, in the DFT code (3 atoms): 25 s on 16 vCPUs (AMD EPYC).", "RPBE single point, with a search for lower electronic states, in the DFT code, 4 runs (81 atoms): 85 to 165 s each on 8 vCPUs (AMD EPYC).", "r²SCAN single point, with a search for lower electronic states, in the DFT code, 2 runs (144 atoms): 22 to 30 s each on one H200.", "r²SCAN single point, with a search for lower electronic states, in the DFT code, 10 runs (144 atoms): 221 to 1,969 s each on 16 vCPUs (AMD EPYC, Intel Xeon).", "PBEsol single point, with a search for lower electronic states, in the DFT code (144 atoms): 159 s on 16 vCPUs (AMD EPYC).", "PBEsol single point, with a search for lower electronic states, in the DFT code, 6 runs (144 to 432 atoms): 15 to 29 s each on one H100.", "RPBE single point, with a search for lower electronic states, in the DFT code (144 atoms): 282 s on 16 vCPUs (Intel Xeon).", "RPBE single point, with a search for lower electronic states, in the DFT code, 2 runs (144 atoms): 16 to 23 s each on one H200.", "RPBE single point, with a search for lower electronic states, in the DFT code, 4 runs (144 to 432 atoms): 23 to 31 s each on one H100.", "r²SCAN relaxation (432 atoms): 23 s on one H100.", "r²SCAN single point, with a search for lower electronic states, in the DFT code, 2 runs (432 atoms): 51 to 53 s each on one H100."]}